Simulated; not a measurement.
{"formula": "TmFe4Si2", "space_group": "Pnnm", "property": "plasma frequency and Fermi velocity", "method": {"name": "r²SCAN", "program": "Our DFT code and BoltzTraP2 26.3.1", "known_error": "In our tests on 28 metals, its plasma frequencies missed the measured ones by 13% in the median and were mostly too high, most of all in the magnets Fe and FeSn, at 1.7 and 2.6 times the measured."}, "notes": ["BoltzTraP2 interpolated the bands from 3213 irreducible k-points. The sums over the Fermi surface are at 300 K, without spin–orbit coupling. The plasma frequency is Drude's, unscreened. All electrons are taken to have one mean free path λ, which isn't calculated. Correlations that make electrons heavier are left out.", "These are the figures of the magnetic order that is given, and can change much with that order.", "The remaining notes are on the crystal's structure and ground state.", "Tm is calculated as trivalent, with its 4f electrons held in the core, so their moment and levels are left out. Its PAW file is pslibrary's, regenerated with an added f projector that was set by agreement with VASP.", "r²SCAN puts the magnetic metals Cr, Fe and Co too low in energy beside many of their compounds, so one that has been made can seem unstable, most of all where that element is among its competing phases.", "r²SCAN can give a metal moments that are too large, or that the real one lacks, and can choose the wrong order."], "caution": "The crystal's structure or ground state is in some doubt; see the notes after the results.", "structure": {"cell": {"a": 6.478, "b": 7.535, "c": 3.992}, "sites": [["Tm", "2a", 0, 0, 0], ["Fe", "4g", 0.1467, 0.3762, 0], ["Fe", "4g", 0.4402, 0.1524, 0], ["Si", "4g", 0.2477, 0.6842, 0]], "relaxed_in": "r²SCAN", "starting_structure": "a calculated one from the Materials Project"}, "values": {"plasma_frequency_eV": 3.1, "rms_fermi_velocity_1e5_m_per_s": 3.57, "resistivity_times_mean_free_path_1e-16_ohm_m2": 20.5, "lowest_plasma_frequency_eV": 2.7, "highest_plasma_frequency_eV": 3.49, "resistivity_times_mean_free_path_along_best_axis_1e-16_ohm_m2": 17.6, "resistivity_times_mean_free_path_along_worst_axis_1e-16_ohm_m2": 23.1, "spin_polarisation_of_current_percent": 75}, "ground_state": {"method": "r²SCAN", "program": "our DFT code", "energy_above_hull_meV_per_atom": 12, "magnetic_order_without_4f_moments": "ferromagnetic", "kind_of_order_is_decided_in_this_method": false}, "notes_on_the_results": {"notes": ["The plasma frequency is 3.49 eV along c, 3.06 along a and 2.70 along b, with a root mean square of 3.10.", "The resistivity times λ is 17.6 × 10⁻¹⁶ Ω m² along c, 21.7 along a and 23.1 along b, with a harmonic mean of 20.5.", "The mean plasma frequency is 2.90 eV for the majority spin and 1.11 eV for the minority spin, which add in squares. In these sums the two spins have 0.27 and 0.13 states per eV and atom, with root-mean-square velocities of 4.04 and 2.26 × 10⁵ m/s. With one relaxation time, the current's spin polarisation is 75%, in favour of the majority spin.", "The remaining notes are on the crystal's structure and ground state.", "The crystal's relaxation began in space group P4_2/mnm with 14 atoms in the primitive cell, and didn't keep that symmetry.", "The magnetic order is undecided, since the lowest states are too close to rank with confidence."]}, "run_times": {"this_property": ["Our DFT code, r²SCAN single point with band energies, 19 runs (14 atoms, 448 k-points, spin-polarised): from 31 s (bands at 81 k-points) to 60 s (bands at 402 k-points) on 16 vCPUs (AMD EPYC), summing to 15 min.", "BoltzTraP2, band interpolation and Boltzmann transport, 4 runs (14 atoms): from 7 s (18 bands, 81 irreducible k-points) to 14 s (20 bands, 1,176 irreducible k-points) on 4 vCPUs (Intel Xeon), summing to 37 s.", "BoltzTraP2, band interpolation and Boltzmann transport (14 atoms, 20 bands, 3,213 irreducible k-points): 41 s on 32 vCPUs (Intel Xeon).", "Together these used 4.3 vCPU-hours."]}}